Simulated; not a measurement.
{"formula": "Mg2ZrNb3N6", "space_group": "C2/m", "property": "orbital make-up of the electronic states", "method": {"name": "r²SCAN, with Löwdin's projections of the states", "program": "our DFT code", "known_error": "In our tests on 61 crystals, our DFT code and VASP agreed within 0.05 eV on a centre and 1 point on a share nine times in ten, but another choice of orbitals often changes a share by 10 to 60% of itself, and typically moves a centre by 0.1 eV, or by 0.3 for an early metal's d and 0.7 for a metal's p."}, "notes": ["Our DFT code projects the states on free atoms' orbitals, made orthogonal by Löwdin's method, and our own script averages over energy, so counts and shares are approximate.", "A shell's centre is the mean energy of the middle 80% of its filled states, over all its element's atoms, and its marks are the means around their 10% and 90% points. Its count includes its share of the bonds, so a formally empty shell has one too.", "What a shell has below the lowest energy that is counted, as in the 2s bands of N, O and F, is left out, so its count can be short.", "Energies are from the Fermi level, and states are counted down to −12 eV. A shell may have gaps between its marks, so its centre is a mean and needn't be a level. Weight in a distant band can pull a mark far out, and the centre too.", "Densities of states are of both spins, and are converged to about 5%, except beside narrow peaks and in dips. Those at the Fermi level are averaged over about 0.1 eV, so beside a steep edge they take in its tail.", "The rest of the states lies in shells that aren't named, such as most elements' outer s, or in no orbital, as between the atoms. Most metals' empty p shells aren't projected on, so their neighbours' counts and shares take in part of that weight."], "values": {"filled_shells": {"Zr 4d": {"electrons_per_atom": 2.4, "centre_eV": -4.47, "lower_mark_eV": -6.8, "upper_mark_eV": -0.8}, "Nb 4d": {"electrons_per_atom": 3.4, "centre_eV": -4.0, "lower_mark_eV": -6.8, "upper_mark_eV": -0.4}, "N 2p": {"electrons_per_atom": 4.3, "centre_eV": -4.76, "lower_mark_eV": -6.7, "upper_mark_eV": -2.7}}, "states_at_the_fermi_level_per_eV_per_atom": 0.29, "mean_states_per_eV_per_atom_in_ranges_from_the_fermi_level": {"−1.5 to 0 eV": 0.25, "−0.3 to 0 eV": 0.33, "0 to 0.3 eV": 0.2, "0 to 1.5 eV": 0.27}, "shares_at_the_fermi_level_percent": {"Nb 4d": 68, "N 2p": 22, "Zr 4d": 7, "the rest": 3}, "states_at_the_fermi_level_per_eV_per_atom_of_its_element": {"Zr 4d": 0.24, "Nb 4d": 0.8, "N 2p": 0.13}}, "structure": {"cell": {"a": 5.349, "b": 9.266, "c": 5.481, "beta": 108.62}, "sites": [["Mg", "4g", 0, 0.335, 0], ["Zr", "2a", 0, 0, 0], ["Nb", "2d", 0, 0.5, 0.5], ["Nb", "4h", 0, 0.1817, 0.5], ["N", "4i", 0.2512, 0, 0.7379], ["N", "8j", 0.2499, 0.3303, 0.7553]], "relaxed_in": "r²SCAN", "starting_structure": "a calculated one from the Alexandria database"}, "ground_state": {"method": "r²SCAN", "program": "our DFT code", "energy_above_hull_meV_per_atom": 94, "magnetic_order": "none"}, "notes_on_the_results": {"notes": ["Within 1.5 eV of the Fermi level the density of states, per eV and atom and averaged over about 0.1 eV, is highest (0.47) at +1.15 eV. Within 1.5 eV of the Fermi level it is lowest (0.067) at +0.60 eV."]}, "run_times": {"this_property": ["Our DFT code, r²SCAN single point with density of states (12 atoms, 448 k-points, 2,925-point k-mesh for the density of states): 25 s on 16 vCPUs (AMD EPYC)."]}}